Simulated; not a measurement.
{"formula": "YZnAl", "space_group": "P-6m2", "property": "electric field gradients and quadrupole couplings", "method": {"name": "r²SCAN", "program": "dft", "known_error": "In our tests on 74 crystals, 83 quadrupole couplings of various elements lay typically 10% from the measured ones, and within 25% four times in five, though small ones can be far off."}, "notes": ["The gradients are for atoms at rest. Vzz is the tensor's principal value of largest size. A coupling is the size of eQVzz/h, for the isotope's tabulated quadrupole moment Q (Stone, IAEA, INDC(NDS)-0833, 2021)."], "caution": "Some of these results are doubtful; see the notes after them.", "structure": {"cell": {"a": 4.448, "c": 3.597}, "sites": [["Y", "1a", 0, 0, 0], ["Zn", "1d", "1/3", "2/3", 0.5], ["Al", "1f", "2/3", "1/3", 0.5]], "relaxed_in": "r²SCAN", "starting_structure": "a calculated one from the Alexandria database"}, "values": {"sites": {"Y": {"Vzz_1e21_V_per_m2": -3.99, "asymmetry": 0.0}, "Zn": {"Vzz_1e21_V_per_m2": 6.31, "asymmetry": 0.0, "isotope": "67Zn", "quadrupole_coupling_size_MHz": 18.6, "highest_NQR_line_MHz": 5.58}, "Al": {"Vzz_1e21_V_per_m2": 2.37, "asymmetry": 0.0, "Vzz_axis": "along c", "isotope": "27Al", "quadrupole_coupling_size_MHz": 8.41, "highest_NQR_line_MHz": 2.52}}}, "ground_state": {"method": "r²SCAN", "program": "dft", "energy_above_hull_meV_per_atom": 0, "magnetic_order": "none"}, "notes_on_the_results": {"notes": ["By Löwdin's projections, Al's p orbital along the axis of Vzz holds 0.83 electrons, and the two across it 1.02 each on average. These counts move charge from anions to cations, so they compare only between sites with like neighbours, and to about 0.03 electron. In our tests an imbalance of under 0.2 electron followed the gradient poorly.", "At Y and Zn, a coarser mesh of k-points may change the gradient by up to a quarter, or by 0.04 × 10²¹ V/m² where it is small."]}, "run_times": {"this_property": ["r²SCAN single point with electric field gradients (3 atoms, 19,375 k-points): 12 s on 16 vCPUs (AMD EPYC).", "r²SCAN single point with electric field gradients (3 atoms, 7,452 k-points): 21 s on 4 vCPUs (AMD EPYC).", "r²SCAN single point (3 atoms, 4,050 k-points): 13 s on 4 vCPUs (AMD EPYC).", "Together these used 5.5 vCPU-minutes."]}}